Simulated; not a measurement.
{"formula": "Rb2LiNpS4", "space_group": "P2/m", "property": "Bader charges", "method": {"name": "r²SCAN+rVV10, with Bader's analysis of the density", "program": "our DFT code", "known_error": "In our tests on over 100 crystals, our DFT code's and VASP's mean charges of an element differed by 0.01 e in the median, and by about 0.3 e at most, in perchlorates, where our DFT code's match a calculation with all the electrons."}, "notes": ["Sites are numbered by element in the order of the structure's list, and are given only where an element's atoms differ by 0.05 e or more.", "A Bader charge is not an oxidation state: in a salt it's usually smaller, and in an alloy it also counts how the atoms share the space.", "Our own script averages the atoms' charges, and gives any maximum of the density on a bond between two like atoms of a non-metal or metalloid to those atoms.", "The values leave out spin–orbit coupling.", "The remaining notes are on the crystal's structure and ground state.", "A partly filled 5f shell has several states in r²SCAN, and a calculation can end in one that is up to 0.1 eV per atom above the lowest, with another gap and another ranking of the magnetic orders.", "The ground state's moments on neptunium are the spins alone, without the orbital moments that spin–orbit coupling brings. The real moments on neptunium, and their order, may be quite different, or they may vanish.", "r²SCAN puts the filled 5f levels of neptunium too high and the empty ones too low, so the real gap may be much wider than r²SCAN's.", "With spin–orbit coupling a gap in r²SCAN+rVV10 is usually too narrow, so it needn't be nearer the real one than the gap without.", "r²SCAN+rVV10 can choose the wrong magnetic order, or give one to a crystal that really has none."], "values": {"mean_charges_e": {"Rb": 0.79, "Li": 0.91, "Np": 2.04, "S": -1.14}, "charges_of_unlike_sites_e": {"S1": -1.08, "S2": -1.19}, "mean_basin_volumes_Å3": {"Rb": 26.8, "Li": 4.0, "Np": 18.5, "S": 32.4}}, "structure": {"cell": {"a": 6.665, "b": 4.093, "c": 7.873, "beta": 106.92}, "sites": [["Rb", "1a", 0, 0, 0], ["Rb", "1e", 0.5, 0.5, 0], ["Li", "1f", 0, 0.5, 0.5], ["Np", "1g", 0.5, 0, 0.5], ["S", "2m", 0.2539, 0, 0.6873], ["S", "2n", 0.2744, 0.5, 0.311]], "relaxed_in": "r²SCAN+rVV10", "starting_structure": "a calculated one from the Alexandria database"}, "ground_state": {"method": "r²SCAN+rVV10", "program": "our DFT code", "energy_above_hull_meV_per_atom": 99, "magnetic_order": "antiferromagnetic"}, "run_times": {"this_property": ["Our DFT code, r²SCAN+rVV10 single point with Bader charges (16 atoms, 100 k-points, spin-polarised): 26 s on 16 vCPUs (AMD EPYC)."]}}